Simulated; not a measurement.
{"material": "amorphous Zn₅₀Sn₃₈Ga₁₂ oxide", "nominal_atomic_percent": {"Ga": 4.92, "O": 59.02, "Sn": 15.57, "Zn": 20.49}, "how_its_cells_were_made": "The learned potential PET-MAD-S 1.6 cooled 6 melts of about 100 atoms (starting temperature 3000 to 3500 K) at 67 to 78 K/ps, with its pressure corrected to DFT's, to 45% of their starting temperature, and then to 300 K in a few ps. VASP, in r²SCAN+rVV10 without spin, then relaxed each glass's atoms and volume at 0 K. Springs kept the hot anions from pairing. So fast a quench leaves more disorder than a real glass has, and the composition may really crystallise or unmix.", "cell": "Number 3 of 6. One cell's values scatter about the glass's.", "atoms_in_the_cell": {"Ga": 4, "O": 59, "Sn": 16, "Zn": 21}, "structure": {"method": "A learned potential's quench, last relaxed in r²SCAN+rVV10 by our DFT code.", "cubic_cell_side_angstrom": 10.653, "positions_angstrom": {"Ga": [[1.44, 1.98, 6.41], [5.34, 3.54, 2.25], [8.68, 9.25, 5.24], [10.02, 1.48, 4.47]], "O": [[5.42, 1.43, 8.54], [8.43, 1.06, 8.14], [7.24, 8.6, 6.21], [2.05, 3.9, 4.53], [0.79, 0.69, 7.69], [0.11, 6.17, 9.08], [7.35, 3.38, 9.21], [8.63, 0.44, 5.07], [2.37, 3.47, 7.24], [5.27, 2.1, 1.13], [10.1, 3.6, 8.13], [0.92, 9.03, 9.23], [4.63, 4.3, 9.37], [5.94, 1.0, 5.52], [3.7, 7.13, 9.67], [2.21, 9.94, 1.08], [0.05, 7.42, 1.02], [6.33, 6.17, 4.22], [4.51, 9.03, 6.69], [5.17, 9.5, 1.01], [10.47, 2.84, 5.64], [3.6, 6.97, 1.62], [1.62, 1.85, 2.27], [3.37, 3.87, 1.58], [7.5, 3.8, 6.49], [8.82, 6.39, 6.95], [6.88, 7.46, 1.72], [5.91, 6.46, 7.2], [3.82, 0.79, 3.39], [10.46, 0.89, 10.44], [1.05, 0.81, 4.78], [0.78, 4.65, 2.1], [4.62, 3.75, 4.08], [7.24, 0.17, 2.52], [3.42, 9.83, 9.31], [0.85, 7.04, 3.85], [6.99, 3.21, 3.21], [2.42, 2.0, 9.87], [9.52, 1.99, 2.8], [1.92, 4.84, 10.28], [9.24, 4.95, 4.36], [5.03, 3.77, 6.8], [1.8, 8.0, 6.86], [5.61, 5.12, 1.29], [5.34, 8.93, 4.09], [10.36, 3.54, 0.1], [8.63, 9.46, 0.59], [3.07, 0.89, 6.42], [0.56, 5.54, 6.3], [6.34, 8.87, 9.06], [8.12, 1.95, 0.5], [10.22, 9.08, 6.24], [8.65, 8.19, 3.74], [10.56, 10.1, 2.67], [3.76, 6.41, 5.39], [2.58, 9.39, 4.46], [8.77, 5.31, 1.53], [9.17, 8.49, 8.54], [7.26, 6.07, 9.33]], "Sn": [[9.19, 2.4, 9.45], [10.59, 5.57, 0.43], [9.14, 0.47, 1.49], [3.81, 5.4, 0.21], [4.31, 10.51, 5.19], [9.4, 4.46, 6.43], [7.45, 7.6, 8.01], [6.26, 4.67, 8.17], [1.64, 3.1, 0.76], [1.59, 0.19, 9.61], [3.53, 8.62, 0.39], [0.55, 5.11, 4.03], [1.85, 10.63, 2.97], [3.54, 4.44, 5.73], [5.54, 7.56, 5.56], [10.6, 7.35, 7.44]], "Zn": [[6.85, 8.89, 0.24], [3.05, 2.71, 3.31], [7.12, 1.37, 4.04], [10.37, 8.17, 2.74], [6.24, 2.12, 10.2], [5.15, 10.2, 8.39], [9.66, 10.33, 7.81], [6.86, 1.64, 7.12], [8.55, 3.44, 1.98], [2.27, 7.55, 4.97], [6.47, 4.19, 4.86], [1.14, 4.59, 8.37], [3.21, 8.18, 8.1], [5.26, 6.71, 2.59], [8.16, 6.3, 3.33], [7.24, 5.92, 0.53], [5.24, 0.45, 1.99], [10.07, 8.63, 10.32], [3.83, 2.61, 8.45], [6.98, 8.98, 2.92], [1.45, 9.95, 6.21]]}}, "density": {"method": "The volume that VASP's r²SCAN+rVV10 gave after the learned potential's quench.", "known_error": "It was 4% from the measured density (root mean square) in 45 oxide glasses and dense films.", "g_per_cm3": 6.17}, "thermal_conductivity": {"method": "Calculated by the harmonic theory of Allen and Feldman, in r²SCAN+rVV10 without spin, by our plane-wave PAW DFT code. That relaxed the cell's atoms again at its volume, to 0.003 eV/Å, and found its force constants by perturbation theory, at 500 eV and Γ. They were interpolated to 4×4×4 wavevectors, with the long-ranged forces of the Born charges. A mode's diffusivity sums its couplings to the others by the heat flux, and we gave that sum's delta function a Gaussian's standard deviation of 0.98 meV, which is four spacings of the lower half of the modes. The modes have Bose–Einstein statistics, and the structure is frozen at every temperature. Anharmonicity, the long free paths of sound waves, any electrons' heat and a film's interfaces are left out.", "known_error": "It usually reads low, and it failed its check on films. For about 55 bulk oxide glasses at room temperature, it gave a median 0.8 of the measured value, and 0.65 to 1.1 for eight in ten. About a quarter of those were measured as diffusivities, which we multiplied by our own heat capacities. For 19 oxide and nitride films the median was 0.8 too, but that range was 0.5 to 1.6, and it predicted the changes between one laboratory's films no better than assuming none. In–Zn and In–Ga–Zn oxides read 0.45 to 0.75, and no oxide of Hf or Zr could be checked. Other temperatures are nearly unchecked, and the cold values can be much lower still, as Si₃N₄'s was at 100 K.", "at_300_k_w_per_m_k": 0.871, "along_x_y_and_z_at_300_k_w_per_m_k": [0.853, 0.897, 0.863], "by_temperature_w_per_m_k": {"100 K": 0.498, "150 K": 0.651, "200 K": 0.753, "250 K": 0.822, "300 K": 0.871, "400 K": 0.929, "500 K": 0.961, "600 K": 0.98}}, "dielectric_response": {"method": "Perturbation theory in r²SCAN+rVV10 by our DFT code, on a shifted 2×2×2 mesh, with the ions' part from the harmonic modes at Γ. One soft mode can dominate that part in a cell.", "known_error": "These weren't themselves checked against measurements. In 356 oxide cells both constants were a median 2% above those of a method in VASP, whose static constant erred by about 25% against measured oxides. That one was 1.6 to 1.8 times too high for five of nine films with much La or Zr, and only 0.4 to 0.6 of the four highest measured constants, those of Nb₂O₅, SrTa₂O₆, LaLuO₃ and a bismuth borate.", "electronic_dielectric_constant": 4.24, "static_dielectric_constant": 17.6, "mean_born_charges_e": {"Ga": 3.01, "O": -2.08, "Sn": 4.06, "Zn": 2.19}}, "run_times": ["r²SCAN+rVV10 relaxation, perturbation theory with a field and Allen–Feldman sums in our DFT code (100 atoms): 586 s on 16 vCPUs (AMD EPYC)."]}